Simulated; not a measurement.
{"formula": "Na2ZnRhF7", "space_group": "Imma", "property": "spin–orbit splittings at the band edges", "method": {"name": "r²SCAN with spin–orbit coupling", "program": "dft", "known_error": "In our tests on 11 semiconductors with no atom heavier than tellurium, r²SCAN's split-off energies were typically 5% under the measured ones (in Carrier and Wei, arXiv:cond-mat/0403409), while its gaps are usually too narrow, and its spin splittings have had only one test against measurement (Sakano et al., arXiv:1205.3005)."}, "notes": ["The bands, and so the gap, were made self-consistent with spin–orbit coupling, with no atom moved.", "The crystal has an inversion, which with time reversal keeps every level twofold, so no band's spins are split.", "Coordinates of k are in the reciprocal axes of the conventional cell.", "The remaining notes are on the crystal's structure and ground state.", "In our tests on compounds of Rh, Ir, Pd, Pt or Au with oxygen or a halogen, the gap in r²SCAN was typically 30 to 50% narrower than HSE06's, which may itself be too wide."], "caution": "Some of these results are doubtful; see the notes after them.", "values": {"r²SCAN_gap_without_the_coupling_eV": 2.5, "r²SCAN_gap_with_the_coupling_eV": 2.44, "valence_top_at": "Γ", "conduction_bottom_at": "zone-boundary point k = (0.5, 0, 0.5)", "valence_spin_splitting_meV": 0, "valence_spin_splitting_coefficient_α_eV_Å": 0, "conduction_spin_splitting_meV": 0, "conduction_spin_splitting_coefficient_α_eV_Å": 0}, "structure": {"cell": {"a": 7.254, "b": 10.374, "c": 7.426}, "sites": [["Na", "4a", 0, 0, 0], ["Na", "4c", 0.25, 0.25, 0.25], ["Zn", "4d", 0.25, 0.25, 0.75], ["Rh", "4b", 0, 0, 0.5], ["F", "4e", 0, 0.25, 0.8449], ["F", "8h", 0, 0.095, 0.2662], ["F", "16j", 0.2084, 0.1168, 0.5549]], "relaxed_in": "r²SCAN", "starting_structure": "a calculated one from the Open Quantum Materials Database"}, "ground_state": {"method": "r²SCAN", "program": "dft", "energy_above_hull_meV_per_atom": 0, "magnetic_order": "none"}, "notes_on_the_results": {"notes": ["Without the coupling, the valence edge at Γ has three levels within 103 meV. With it, the second pair of levels there lies 75 meV lower than the first, and the third 189 meV lower. The closest fit to one threefold level has a split-off energy of 132 meV. That doesn't count as a value, since without the coupling another level lies only 114 meV beyond them, and may be among those pairs.", "Without the coupling, the conduction edge isn't a threefold level that lies clear of the other bands, so it gets no split-off energy."]}, "run_times": {"this_property": ["r²SCAN+SOC single point with band energies (22 atoms, 45 k-points, with a search for the band edges over many further k-points): 29 s on 16 vCPUs (Intel Xeon)."]}}